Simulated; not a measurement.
{"fragment": "CH3CH2I", "formula": "C2H5I", "covered_by": "O*, 10 in the cell, or 9.8 a nm²", "face": "Ru(0001)", "about": "Part of a network of reactions for the thermal atomic layer deposition of Ru on itself. The slab was cut from the crystal at rev-vdW-DF2's lattice (a = 2.711, c = 4.276 Å), and is 6.4 Å thick, with its lowest 50% of atoms held. In rev-vdW-DF2's tests of this slab with Cl, CO and an adatom, a finer k-mesh than the energies' moved an energy of adsorption by up to 0.01 eV (0.5%), a wider cell (where the site was the same) by 0.01 eV (0.6%), and more held layers by 0.07 eV (3.3%), where the percentages are of those energies' mean size.", "method": "Plane-wave PAW DFT in our DFT code. rev-vdW-DF2 made the structures and vibrations, from starts that learned potentials proposed, and r²SCAN+rVV10, optB88-vdW and RPBE are single points on those structures. optB88-vdW is close kin to rev-vdW-DF2, so their agreement shows little. RPBE has no dispersion, so it binds large fragments too weakly, to the slab and to each other. A star marks what is adsorbed. Energies are electronic, with no zero-point energy unless they say so. PET-MAD ran with D3 dispersion. The slab is Ru64, with its lowest 32 atoms held, in a cell of 1.02 nm² by 25 Å, with a dipole correction. Its k-mesh is 2×2 shifted for structures and 3×3 shifted for energies, which are extrapolated from a Gaussian smearing of 0.2 eV. Each energy had a search for lower electronic states. rev-vdW-DF2's also tested for a magnet, and the other methods have spin only where it found one. In a bond or a structure the slab's atoms are marked (s) and the layer's (l), and z is from the slab's highest atom under the layer alone. Atoms count as bonded within 1.22 times the sum of their covalent radii plus 0.1 Å, and hollows of different stacking aren't told apart. Wavenumbers are with the slab held still, so by the reduced mass the stretch of a bond to one of its atoms is too low, by up to about half where that atom is much the lighter. The layer is held still too, so the stretch of a heavy atom's bond to one of its light atoms can be several times too low. The layer's copies are spectators, and whatever the equation names is added to them. Every structure has that same count, which stay whole on the slab but are arranged anew, and its energy is taken against the layer alone, as its own search arranged it, which needn't be the lowest way. What is added can squeeze the spectators into the rest of a small cell, which can cost more than on a wide face at this coverage. Only a metal atom that is added, bare or in a complex, may bond to spectators, and not if one of its ligands is their like. Any other bond to one counts as another species, and so as another step. Whether such a layer would form, or last at a process's temperature, isn't tested here.", "the_layer_alone_in_rev-vdW-DF2": {"copies_by_their_bonds": {"O to 3 Ru": 10}}, "known_errors": ["Against 9 binding energies of H, O and small molecules on Ru, Rh and Ir, derived from measurements, the mean absolute error was 0.33 eV (29% of the mean size) in rev-vdW-DF2, 0.49 (43%) in r²SCAN+rVV10, 0.33 (29%) in optB88-vdW and 0.29 (25%) in RPBE. In rev-vdW-DF2, all of them were too strong. RPBE's error is mostly that of NH₃ and two alkanes, which it binds too weakly or not at all. In rev-vdW-DF2, 7 differences between them of over 0.2 eV (0.61 on average) were 25% off, and 100% had the right sign. So rev-vdW-DF2 missed our pass mark (0.2 eV and 25%, with differences under 50% off and 85% right in sign). Trends between faces are barely tested. No measured case had a halogen, a precursor or a large ligand, or was on Mo or a compound.", "That check is of clean faces. Among spectators only two values were checked, water's binding among O on Ru and CO's barrier to burning among O on Rh (with 0.44 of a layer, against the measured 0.5), and the mean absolute error was 0.18 eV (20% of the mean size) in rev-vdW-DF2, 0.33 (37%) in r²SCAN+rVV10, 0.18 (21%) in optB88-vdW and 0.27 (30%) in RPBE. These are too few for a pass.", "A lower arrangement may exist. A fragment that is no step's reactant has seldom had such a start.", "Of 161 random states and tops on covered faces, a search twice as long from another seed found one lower by over 0.1 eV for 29 (18%), by 1.12 eV at most, and only a higher one for 25. It found one for 1 of the 2 that had none.", "In 14 random cases with no spin in the narrower cells, VASP's r²SCAN+rVV10 gave the saddles' heights over their two ends within 0.008 eV of this program's on average (1.0% of their mean size), and 0.04 eV at worst."], "search": "The learned potential PET-MAD relaxed 72 starts, and then 32 changes to the lowest. Another learned potential relaxed the lowest again. DFT relaxed 5 of the proposed structures.", "reaction": "CH3CH2I(g) → CH3CH2I*", "its_energy_eV": {"covered": {"rev-vdW-DF2": -1.23, "r²SCAN+rVV10": -1.45, "optB88-vdW": -1.31, "RPBE": -0.13, "range": "1.32 eV, 128% of their mean size (0.22 eV without RPBE)", "signs": "agree"}, "clean": {"rev-vdW-DF2": -1.43, "r²SCAN+rVV10": -1.64, "optB88-vdW": -1.4, "RPBE": -0.44}}, "rise_from_the_clean_face_eV": {"rev-vdW-DF2": 0.2, "r²SCAN+rVV10": 0.19, "optB88-vdW": 0.09, "RPBE": 0.32, "range": "0.23 eV, 115% of their mean size (0.11 eV without RPBE)", "signs": "agree"}, "in_rev-vdW-DF2": {"bonded": "I to 1 Ru", "bonded_on_the_clean_face": "I to 3 Ru", "bonds_to_the_slab_Å": {"I8–Ru(s)": [2.77]}, "own_bonds_Å": {"C1–H2": 1.1, "C1–H3": 1.1, "C1–H4": 1.1, "C1–C5": 1.51, "C5–H6": 1.09, "C5–H7": 1.1, "C5–I8": 2.21}, "bader_charge_e": 0.32, "bader_charges_e": {"C1": 0.04, "H2": 0.02, "H3": 0.02, "H4": 0.03, "C5": -0.12, "H6": 0.1, "H7": 0.04, "I8": 0.19}, "work_function_eV": {"the_layer_alone": 6.38, "with_it": 5.18}, "wavenumbers_cm-1": "41 53 63 82 95 147 236 252 440 720 930 957 1040 1175 1206 1361 1416 1419 1428 2934 2991 3005 3027 3079", "to_the_nearest_spectators_Å": ["H6–O(l) 2.54", "I8–O(l) 3.20", "I8–O(l) 3.33"], "structure_Å": "C1 0.00 0.00 3.65; H2 0.32 -0.32 2.65; H3 0.87 0.42 4.18; H4 -0.33 -0.91 4.19; C5 -1.16 0.96 3.60; H6 -2.02 0.60 3.02; H7 -1.49 1.32 4.59; I8 -0.65 2.88 2.64; Ru(s) -0.68 2.70 -0.12; O(l) -1.95 -1.18 1.21; O(l) -0.60 5.71 1.15; O(l) 2.08 4.27 1.35"}, "run_times": ["a search for a fragment's layers with the learned potential PET-MAD (82 atoms): 707 s on 16 vCPUs (AMD EPYC).", "anneals by molecular dynamics, and relaxations with a learned potential, and not DFT (74 atoms): 107 s on one shared H100.", "relaxations with a learned potential, and not DFT, 2 runs (74 to 82 atoms): 1 to 2 s each on one shared H100.", "rev-vdW-DF2 relaxation of a slab in our DFT code, 9 runs (74 to 82 atoms): 36 to 345 s each on 16 vCPUs (AMD EPYC, Intel Xeon).", "rev-vdW-DF2 single point on a slab in our DFT code, with a search for lower electronic states, 4 runs (74 to 82 atoms): 19 to 428 s each on 16 vCPUs (AMD EPYC, Intel Xeon).", "a search for a fragment's poses with the learned potential PET-MAD (72 atoms): 176 s on 16 vCPUs (AMD EPYC).", "a search for a fragment's poses among spectators with the learned potential PET-MAD (82 atoms): 240 s on 16 vCPUs (Intel Xeon).", "r²SCAN+rVV10 single point on a slab in our DFT code, with a search for lower electronic states, 2 runs (74 to 82 atoms): 116 to 402 s each on 16 vCPUs (AMD EPYC, Intel Xeon).", "optB88-vdW single point on a slab in our DFT code, with a search for lower electronic states, 2 runs (74 to 82 atoms): 38 to 218 s each on 16 vCPUs (AMD EPYC, Intel Xeon).", "RPBE single point on a slab in our DFT code, with a search for lower electronic states, 2 runs (74 to 82 atoms): 33 to 49 s each on 16 vCPUs (AMD EPYC).", "rev-vdW-DF2 force constants of an adsorbate by finite differences in our DFT code, 2 runs (82 atoms): 349 to 625 s each on 16 vCPUs (AMD EPYC, Intel Xeon)."]}